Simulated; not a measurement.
{"formula": "Ca4SeS3", "space_group": "P4/mmm", "property": "Seebeck coefficient against doping and temperature", "of": {"carriers": "holes"}, "method": {"name": "Boltzmann equation at a constant relaxation time, on HSE06's bands with spin–orbit coupling, as our own script fitted them to its levels and r²SCAN's", "program": "The DFT code and BoltzTraP2 26.3.1", "known_error": "In our only tests with gaps over 1 eV in r²SCAN, on three oxides and TiCoSb, whose gaps reach 2.2 eV, it fell short of all 14 measured coefficients, typically by a third. Our checks add no k-points between the lines that a note describes, so a value can occasionally be off by several times what they show, above all where many bands cross near an edge, as in a supercell."}, "notes": ["Each mass is that of one parabolic band with as many holes and the same conductivity or Seebeck coefficient.", "The values without an axis are for grains of all orientations side by side.", "While one sign of carrier conducts, the coefficient depends on how the relaxation time changes with energy, and not on its length. The second set of values has scattering in proportion to the density of states, which in doped crystals missed measurements by more, nearly always falling short, and sometimes had the wrong sign.", "The highest power factor is sought among the dopings of 10¹⁷ to 10²¹ per cm³ that give the coefficient the carriers' own sign, and leave the Fermi level within 0.5 eV of the gap.", "Doping only moves the Fermi level in the static crystal's bands, which is crude at 10²¹ per cm³. Phonon drag and polarons are left out, and whether the crystal can be so doped or so heated isn't calculated.", "The remaining notes are on the crystal's structure and ground state.", "The gap in r²SCAN is typically 20 to 30% too narrow, by our tests."], "structure": {"cell": {"a": 4.073, "c": 11.509}, "sites": [["Ca", "1a", 0, 0, 0], ["Ca", "1b", 0, 0, 0.5], ["Ca", "2h", 0.5, 0.5, 0.2552], ["Se", "1c", 0.5, 0.5, 0], ["S", "1d", 0.5, 0.5, 0.5], ["S", "2g", 0, 0, 0.2524]], "relaxed_in": "r²SCAN", "starting_structure": "a calculated one from the Open Quantum Materials Database"}, "values": {"net_doping_per_cm3": [1e+18, 1e+19, 1e+20, 1e+21], "seebeck_coefficient_microvolt_per_K": {"300 K": [462, 273, 123, 38], "600 K": [580, 383, 201, 74], "900 K": [645, 448, 258, 108]}, "seebeck_coefficient_with_scattering_by_density_of_states_microvolt_per_K": {"300 K": [380, 191, 64, 12], "600 K": [495, 300, 130, 28], "900 K": [563, 366, 181, 47]}, "seebeck_coefficient_by_axis_microvolt_per_K": {"a": {"300 K": [460, 270, 122, 38], "600 K": [577, 381, 199, 73], "900 K": [644, 446, 256, 108]}, "c": {"300 K": [481, 291, 132, 42], "600 K": [593, 396, 210, 80], "900 K": [656, 458, 266, 112]}}, "conductivity_over_relaxation_time_1e18_per_ohm_m_s": {"300 K": [0.04, 0.39, 3.4, 23], "600 K": [0.033, 0.33, 3.0, 23], "900 K": [0.029, 0.28, 2.7, 22]}, "conductivity_over_relaxation_time_by_axis_1e18_per_ohm_m_s": {"a": {"300 K": [0.053, 0.51, 4.3, 29], "600 K": [0.042, 0.42, 3.9, 29], "900 K": [0.036, 0.36, 3.5, 27]}, "c": {"300 K": [0.015, 0.15, 1.5, 11], "600 K": [0.014, 0.14, 1.4, 11], "900 K": [0.013, 0.13, 1.3, 11]}}, "fermi_level_below_the_valence_band_top_eV": {"300 K": [-0.07, -0.01, 0.08, 0.3], "600 K": [-0.21, -0.09, 0.05, 0.29], "900 K": [-0.38, -0.2, -0.01, 0.27]}, "conductivity_mass_in_electron_masses": {"300 K": [0.7, 0.72, 0.83, 1.2], "600 K": [0.86, 0.87, 0.92, 1.2], "900 K": [0.99, 0.99, 1.0, 1.3]}, "seebeck_mass_in_electron_masses": {"300 K": [0.79, 0.82, 1.0, 1.3], "600 K": [0.97, 0.98, 1.0, 1.3], "900 K": [1.1, 1.1, 1.1, 1.3]}, "highest_power_factor_over_relaxation_time_1e10_W_per_m_K2_s": {"300 K": 5.1, "600 K": 14, "900 K": 26}, "doping_at_that_power_factor_per_cm3": {"300 K": 1e+20, "600 K": 3e+20, "900 K": 9e+20}, "seebeck_coefficient_at_that_power_factor_microvolt_per_K": {"300 K": 119, "600 K": 136, "900 K": 116}, "gap_of_these_bands_eV": 3.14}, "ground_state": {"method": "r²SCAN", "program": "dft", "energy_above_hull_meV_per_atom": 10, "magnetic_order": "none"}, "notes_on_the_results": {"notes": ["The bands are r²SCAN's, corrected by a fit to HSE06's own levels at 43 k-points. Near the edges the fit misses a point that is left out of it by about 1 meV, on average.", "The bands have a gap of 3.14 eV, against a gap of 2.59 eV in r²SCAN with spin–orbit coupling.", "Within 0.3 eV of their top, the valence bands have maxima at Γ (one valley), at Γ (one valley, 0.07 eV lower) and at Γ (one valley, 0.28 eV lower).", "The sums count the calculated bands' states within 1.2 eV of the band edges, with BoltzTraP2's limit on the Fermi function's argument (fd._FD_XMAX) set to 60. For the second set, our script finds the mean squared velocity at each energy in bins of 0.005 meV, on up to eight randomly shifted k-meshes.", "BoltzTraP2 interpolated the bands from 550 k-points that symmetry leaves distinct, and misses further points near the edges by about 1 meV. The crystal's lattice planes lie up to 11.5 Å apart, so each k-point near a band edge was put on a line of 16 across the zone, at right angles to those planes. As a check, the sums were repeated with lines of half as many, and with a Fourier series that is smoother from one line to the next, each time with other random shifts. That changes the given tables of Seebeck coefficients and conductivities by 1% or less, with a coefficient's size taken as at least 86 μV/K and at most 500."]}, "run_times": {"this_property": ["r²SCAN+SOC single point with band energies, 3 runs (8 atoms, 50 k-points): from 10 s (bands at 30 k-points) to 28 s (bands at 81 k-points) on 16 vCPUs, summing to 65 s.", "r²SCAN+SOC single point with band energies (8 atoms, 50 k-points, bands at 10 k-points): 18 s on 4 vCPUs (Intel Xeon).", "Gaussian-process model of a hybrid's correction to the bands, 3 runs: 1 s each on 4 vCPUs (AMD EPYC), summing to 3 s.", "HSE06+SOC single point with band energies, 2 runs (8 atoms, 36 k-points, light settings): 61 s (bands at 18 k-points) and 85 s (bands at 15 k-points) on 16 vCPUs (Intel Xeon).", "r²SCAN+SOC single point with band energies, 3 runs (8 atoms, 50 k-points): from 40 s (bands at 133 k-points) to 79 s (bands at 132 k-points) on 16 vCPUs (Intel Xeon), summing to 2.8 min.", "BoltzTraP2, band interpolation and Boltzmann transport, 3 runs (8 atoms, 13 bands): from 17 s (550 irreducible k-points) to 19 s (295 irreducible k-points) on 4 vCPUs (AMD EPYC), summing to 53 s.", "BoltzTraP2, band interpolation and search for valleys (8 atoms, 13 bands, 158 irreducible k-points): 3 s on 4 vCPUs (AMD EPYC).", "Together these used 1.8 vCPU-hours."]}}